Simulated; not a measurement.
{"formula": "SrY4Au5", "space_group": "P4/mmm", "property": "electric field gradients and quadrupole couplings", "method": {"name": "r²SCAN", "program": "dft", "known_error": "These runs use's own PAW data, which differ from the ground state's."}, "notes": ["The gradients are for atoms at rest. Vzz is the tensor's principal value of largest size. A coupling is the size of eQVzz/h, for the isotope's tabulated quadrupole moment Q (Stone, IAEA, INDC(NDS)-0833, 2021). A site's number counts its element's sites in the structure's order.", "Spin–orbit coupling is left out, which can move the gradients at and beside Au. In our tests it moved some heavy elements' by next to nothing, and Bi's in Bi₂Se₃ by over half."], "caution": "Some of these results are doubtful; see the notes after them.", "structure": {"cell": {"a": 3.623, "c": 18.208}, "sites": [["Sr", "1a", 0, 0, 0], ["Y", "2g", 0, 0, 0.2069], ["Y", "2g", 0, 0, 0.403], ["Au", "1d", 0.5, 0.5, 0.5], ["Au", "2h", 0.5, 0.5, 0.1201], ["Au", "2h", 0.5, 0.5, 0.3048]], "relaxed_in": "r²SCAN", "starting_structure": "a calculated one from the Alexandria database"}, "values": {"sites": {"Sr": {"Vzz_1e21_V_per_m2": -4.63, "asymmetry": 0.0, "isotope": "87Sr", "quadrupole_coupling_size_MHz": 34.2, "highest_NQR_line_MHz": 5.69}, "Y1": {"Vzz_1e21_V_per_m2": 1.14, "asymmetry": 0.0}, "Y2": {"Vzz_1e21_V_per_m2": 0.4, "asymmetry": 0.0}, "Au1": {"Vzz_1e21_V_per_m2": 1.11, "asymmetry": 0.0, "Vzz_axis": "along c", "isotope": "197Au", "quadrupole_coupling_size_MHz": 14.7, "highest_NQR_line_MHz": 7.34}, "Au2": {"Vzz_1e21_V_per_m2": -1.5, "asymmetry": 0.0, "Vzz_axis": "along c (towards a neighbouring Au)", "isotope": "197Au", "quadrupole_coupling_size_MHz": 19.9, "highest_NQR_line_MHz": 9.95}, "Au3": {"Vzz_1e21_V_per_m2": -4.11, "asymmetry": 0.0, "Vzz_axis": "along c (towards a neighbouring Au)", "isotope": "197Au", "quadrupole_coupling_size_MHz": 54.4, "highest_NQR_line_MHz": 27.2}}}, "ground_state": {"method": "r²SCAN", "program": "dft", "energy_above_hull_meV_per_atom": 45, "magnetic_order": "none"}, "notes_on_the_results": {"notes": ["At Au1, a coarser mesh of k-points changes the gradient by 11%.", "At Au2, a coarser mesh of k-points changes the gradient by 16%.", "By Löwdin's projections in the DFT code, Au1's d orbitals hold 9.60 electrons, and dxy + dx²−y² − (dxz + dyz)/2 − dz² is 0.00, with z along the axis of Vzz; Au2's d orbitals hold 9.62 electrons, and dxy + dx²−y² − (dxz + dyz)/2 − dz² is 0.00, with z along the axis of Vzz; Au3's d orbitals hold 9.60 electrons, and dxy + dx²−y² − (dxz + dyz)/2 − dz² is 0.00, with z along the axis of Vzz. These counts move charge from anions to cations, so they compare only between sites with like neighbours, and to about 0.03 electron. A positive imbalance makes Vzz more positive, but uneven p orbitals, which aren't counted, often outweigh it.", "The gradient at Au1, Au2 and Au3 is less sure than the known error says. Those of linear gold(I) were 11 to 38% too small, and those of square-planar gold(III) up to 1.9 mm/s off, most of all where the measured one is near zero.", "At Sr, Y1 and Y2, a coarser mesh of k-points may change the gradient by up to a quarter, or by 0.04 × 10²¹ V/m² where it is small."]}, "run_times": {"this_property": ["r²SCAN single point with electric field gradients (10 atoms, 1,734 k-points): 45 s on 4 vCPUs (Intel Xeon).", "r²SCAN single point with electric field gradients on a coarser k-mesh as a check (10 atoms, 784 k-points): 76 s on 4 vCPUs (Intel Xeon).", "r²SCAN single point (10 atoms, 392 k-points): 34 s on 4 vCPUs (AMD EPYC).", "Together these used 10 vCPU-minutes."]}}